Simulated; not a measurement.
{"formula": "Eu(SH)I", "space_group": "P6_3mc", "property": "relaxed structure and formation energy", "method": {"name": "r²SCAN+rVV10", "program": "our DFT code"}, "notes": ["A learned potential took the relaxation's first steps, and DFT finished it. No distortion of lower symmetry was looked for, except any that an order of spins or orbitals brings, so the crystal may be unstable against one.", "The values with spin–orbit coupling rest on a further run, with no atom moved and the spins started along c. All the others leave it out. In our tests on six compounds, our DFT code and VASP differed by 0.01 eV per atom on average in the coupling's effect on the formation energy.", "The hull is built from a list of measured and predicted phases of these elements, in the same method. Most of those were relaxed by a learned potential and then loosely by DFT, which in a few left the potential's cell as it was.", "The formation energy leaves out zero-point energy, which matters with so much hydrogen.", "Our list of phases has no other structure of this formula, so none was compared.", "r²SCAN can make the volume of a compound of divalent Eu 5% too small.", "With spin–orbit coupling a gap in r²SCAN+rVV10 is usually too narrow, so it needn't be nearer the real one than the gap without.", "r²SCAN+rVV10 can choose the wrong magnetic order, or give one to a crystal that really has none."], "values": {"formation_energy_eV_per_atom": -1.365, "energy_above_hull_meV_per_atom": 31, "cohesive_energy_eV_per_atom": 3.68, "band_gap_eV": 0.9, "gap_is_direct": false, "least_direct_gap_eV": 0.97, "density_g_per_cm3": 4.63, "volume_Å3_per_atom": 27.98, "magnetic_order": "ferromagnetic", "kind_of_order_is_decided_in_this_method": true, "net_moment_μB_per_formula_unit": 7.0, "formation_energy_with_spin_orbit_eV_per_atom": -1.354, "band_gap_with_spin_orbit_eV": 0.63, "dimensions_of_bonding": 3, "is_polar": true, "nearest_neighbours_Å": {"H–S": 1.34, "Eu–S": 2.9, "H–I": 3.12}, "neighbours": {"Eu": "3 S at 2.90 Å and 4 I (3 at 3.42 and 1 at 3.59 Å)", "H": "1 S at 1.34 Å, facing 3 I at 3.12 Å (S–H···I 117°)", "S": "1 H at 1.34 Å and 3 Eu at 2.90 Å", "I": "3 H at 3.12 Å (bonded to other atoms) and 4 Eu (3 at 3.42 and 1 at 3.59 Å)"}, "lowest_mixture_of_other_formulas": [{"formula": "EuI2", "space_group": "Pnma", "share_of_atoms": 0.375, "formation_energy_eV_per_atom": -1.856, "structure_is_from": "the Materials Project"}, {"formula": "Eu3S4", "space_group": "I-43d", "share_of_atoms": 0.292, "formation_energy_eV_per_atom": -2.247, "structure_is_from": "the Materials Project"}, {"formula": "H2S", "space_group": "Pbcm", "share_of_atoms": 0.25, "formation_energy_eV_per_atom": -0.175, "structure_is_from": "the Materials Project"}, {"formula": "H2", "space_group": "I4/mmm", "share_of_atoms": 0.083, "formation_energy_eV_per_atom": -0.004, "structure_is_from": "the Materials Project"}], "energy_above_that_mixture_meV_per_atom": 31}, "structure": {"cell": {"a": 4.808, "c": 11.178}, "sites": [["Eu", "2b", "1/3", "2/3", 0], ["H", "2a", 0, 0, 0.1936], ["S", "2a", 0, 0, 0.0735], ["I", "2b", "1/3", "2/3", 0.3212]], "relaxed_in": "r²SCAN+rVV10", "before_relaxation": {"source": "a calculated one, made by putting other elements into a structure from the Materials Project or the Crystallography Open Database and relaxing it with the learned potential PET-OMat", "space_group": "P6_3mc", "cell": {"a": 4.834, "c": 11.615}, "sites": [["Eu", "2b", "1/3", "2/3", 0], ["H", "2a", 0, 0, 0.1883], ["S", "2a", 0, 0, 0.0719], ["I", "2b", "1/3", "2/3", 0.324]]}}, "notes_on_the_results": {"notes": ["Through its 3 S and 4 I, Eu shares edges with 6 Eu, and corners with 6 Eu.", "The formation energy is relative to distorted bcc Eu (antiferromagnetic in r²SCAN+rVV10), H₂ molecules, orthorhombic S₈ and solid I₂.", "The band gap is indirect, from a point near k = (0.23, 0.23, 0) to M. Both edges of the gap belong to the majority spin. The least direct gap within one spin lies at M. r²SCAN puts europium's filled 4f states too high, so the real gap may be much wider than r²SCAN's. Here k is in the reciprocal axes of the conventional cell."], "on_the_method": {"known_error": "On compounds with a large volume per atom in our tests, it missed measured formation enthalpies by 0.06 eV per atom and volumes by 1.7% on average. Its competing phases and elements may have used any of our builds. Put on one zero, their energies agreed within 0.13 meV per atom in nine of ten, but about one magnetic run in fifty ended in another state."}}, "run_times": {"relaxation_and_ground_state": ["Our DFT code, r²SCAN+rVV10 single point, 7 runs (8 atoms, spin-polarised): from 19 s (75 k-points, light settings) to 88 s (256 k-points) on 4 vCPUs (Intel Xeon), summing to 4.0 min.", "Our DFT code, r²SCAN+rVV10 single point, 5 runs (16 atoms, spin-polarised): from 7 s (54 k-points, light settings) to 23 s (128 k-points) on 16 vCPUs (Intel Xeon), summing to 75 s.", "Our DFT code, r²SCAN+rVV10 relaxation (8 atoms, 50 k-points, spin-polarised, 5 steps): 76 s on 4 vCPUs (Intel Xeon).", "Our DFT code, r²SCAN+rVV10 relaxation (8 atoms, 108 k-points, spin-polarised, 2 steps): 11 s on 16 vCPUs (Intel Xeon).", "Our DFT code, r²SCAN+rVV10 single point with band energies, 3 runs (8 atoms, 256 k-points, spin-polarised): from 14 s (bands at 24 k-points) to 35 s (bands at 19 k-points) on 16 vCPUs (Intel Xeon), summing to 71 s.", "Our DFT code, r²SCAN+rVV10 single point with band energies (8 atoms, 75 k-points, bands at 13 k-points, spin-polarised): 53 s on 4 vCPUs (Intel Xeon).", "Our DFT code, r²SCAN+rVV10+SOC single point with band energies, 2 runs (8 atoms, 75 k-points): 10 s (with a search for the band edges over many further k-points) and 17 s (bands at 13 k-points) on 16 vCPUs (Intel Xeon).", "Together these used 74 vCPU-minutes."]}}